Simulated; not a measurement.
{"material": "amorphous Ti₀.₇Hf₀.₃O₂ on 4H-SiC", "family": "amorphous insulators on GaN and silicon carbide", "design": {"channel": "4H-SiC", "host": "Ti", "guest": "Hf", "share": 0.3, "nitrogen": 0}, "what": "one cell of amorphous Ti₀.₇Hf₀.₃O₂", "formula": "Hf10Ti24O68", "method": "Quenched from the melt with the learned potential PET-MAD, which also gave the vibrations, and relaxed with its cell in r²SCAN (our DFT code). The gap with vibrations is from one snapshot, so its difference from the gap at rest is noisy. A gap is at Γ. It passes over one filled level for every 20 anions, and up to as many empty ones that are spread over fewer than ten atoms. The number of empty levels that are passed over is 0 in r²SCAN, 1 in HSE06, and in dielectric-dependent PBE0 0 at rest and 0 in the snapshot. So those four gaps may not all end on the same level. With no empty level passed over in each, and the same filled ones, the gaps would be 3.23, 4.42, 5.00 and 5.01 eV. Our DFT code is version 0.2.0, and VASP is version 6.6.1, in our patched build r10. PET-MAD gives forces in two ways, as the gradient of its energy and by a quicker direct prediction, which needn't agree with it. This cell was quenched with the gradient, and the glasses in the method's own check against measurements with the direct forces. The optical permittivity is from r²SCAN in VASP.", "check_against_measurements": {"summary": "Barriers for holes were compared with 18 photoemission values from three groups, mostly of simple oxides on GaN. A change of insulator within one group's values was 0.63 eV off, against 1.03 eV for predicting no change, but among the metal oxides alone it was hardly better than predicting no change. Barriers for electrons failed the same check (1.6 eV off, no better than no change), and oxynitrides, the interface's own dipole and the other properties are unchecked.", "properties": {"barrier for holes": {"bar": "missed, with an error in a change of 0.63 eV, where 0.5 was allowed and predicting no change gives 1.03", "least_change_taken_as_resolved": "0.65 eV"}}, "failed": {"barrier for electrons": "an error in a change of 1.63 eV, against a bar of 0.50 and 1.60 for predicting no change"}}, "known_limit": "Against 12 measured cases on GaN and SiC, ten of this method's conduction edges were within about 0.8 eV, as often high as low. MgO's was about 3 eV too low, and that of an oxide of Al and Ti 1.5 eV too high. So a change in the barrier for electrons between insulators was no better than predicting none.", "caveats": ["By our own rule, a cell is partly crystallised if its cations' strongest Bragg peak is over half a perfect crystal's. Glassy ones have 0.15 to 0.4 of it, and some lie between.", "The hybrid's gaps of these glasses can miss those of real films by about 2 eV either way. Silica's is 9.9 eV against a measured 8.9 (Afanas'ev and Stesmans, 2000), and MgO's barriers on GaN are 2.3 eV for holes and 0.1 for electrons, against a measured 1.2 and 2.8 (Supardan and colleagues, 2019)."], "quench_ps": 13.8, "partly_crystallised": false, "density_g_cm3": 4.89, "optical_permittivity_zz": 4.34, "gap_ev": {"r2scan": 3.227, "hse06": 4.495, "dielectric_dependent_pbe0": 5.003, "dielectric_dependent_pbe0_with_vibrations": 5.009}, "cations": {"Hf": {"anions_around": 6.5, "median_bond_angstrom": 2.127}, "Ti": {"anions_around": 5.208, "median_bond_angstrom": 1.908}}, "largest_force_left_ev_angstrom": 0.061, "structure_from_learned_potential": {"lattice_angstrom": [[11.153, 0.0, 0.0], [0.0, 11.153, 0.0], [0.0, 0.0, 11.153]], "sites_fractional": [["Hf", 0.7681, 0.5826, 0.886], ["O", 0.0766, 0.774, 0.3606], ["Ti", 0.6431, 0.818, 0.7016], ["O", 0.0706, 0.4257, 0.2951], ["Ti", 0.4418, 0.2369, 0.3522], ["O", 0.8449, 0.8621, 0.2787], ["O", 0.8419, 0.8165, 0.6225], ["Ti", 0.2333, 0.3567, 0.2669], ["O", 0.2352, 0.6156, 0.315], ["O", 0.1951, 0.9635, 0.2859], ["O", 0.2705, 0.2027, 0.3132], ["Ti", 0.3947, 0.4657, 0.697], ["O", 0.1635, 0.723, 0.9276], ["O", 0.877, 0.9698, 0.9863], ["O", 0.4571, 0.6577, 0.3905], ["Ti", 0.4427, 0.8585, 0.0542], ["Ti", 0.4485, 0.2024, 0.8188], ["Ti", 0.839, 0.2821, 0.9549], ["Hf", 0.1746, 0.7939, 0.2206], ["Hf", 0.7554, 0.0801, 0.6676], ["O", 0.3064, 0.5053, 0.9542], ["O", 0.4244, 0.7137, 0.9915], ["O", 0.5716, 0.1353, 0.6822], ["O", 0.3128, 0.2379, 0.9031], ["O", 0.7673, 0.247, 0.6], ["O", 0.46, 0.4904, 0.543], ["O", 0.6867, 0.5429, 0.0383], ["O", 0.8514, 0.568, 0.7034], ["O", 0.4938, 0.8781, 0.6937], ["Hf", 0.0588, 0.3598, 0.4895], ["O", 0.9949, 0.8756, 0.8107], ["Ti", 0.3154, 0.6519, 0.8929], ["Ti", 0.9278, 0.1285, 0.3984], ["Hf", 0.037, 0.471, 0.0995], ["O", 0.6484, 0.725, 0.5467], ["O", 0.8726, 0.3948, 0.0702], ["O", 0.3719, 0.8253, 0.2101], ["Hf", 0.6913, 0.0346, 0.9631], ["Hf", 0.2283, 0.0493, 0.4274], ["O", 0.6546, 0.9648, 0.5608], ["Ti", 0.6862, 0.1701, 0.2126], ["O", 0.0861, 0.6369, 0.1523], ["O", 0.7096, 0.9445, 0.7931], ["Ti", 0.8281, 0.3941, 0.6697], ["O", 0.9053, 0.2963, 0.4126], ["O", 0.8841, 0.5596, 0.2179], ["O", 0.741, 0.4542, 0.5256], ["O", 0.5417, 0.1269, 0.9214], ["Ti", 0.4476, 0.8148, 0.3598], ["Ti", 0.9665, 0.059, 0.8707], ["O", 0.6555, 0.5564, 0.3019], ["O", 0.7491, 0.1398, 0.3705], ["O", 0.6602, 0.6953, 0.8059], ["O", 0.5653, 0.2945, 0.4447], ["O", 0.391, 0.3941, 0.2963], ["Ti", 0.489, 0.023, 0.6059], ["O", 0.5251, 0.1643, 0.234], ["O", 0.9599, 0.0852, 0.2475], ["O", 0.7924, 0.1474, 0.8406], ["Ti", 0.7264, 0.3045, 0.434], ["Ti", 0.2715, 0.9799, 0.824], ["O", 0.4043, 0.6127, 0.7617], ["O", 0.1897, 0.3651, 0.1098], ["O", 0.265, 0.6428, 0.5553], ["O", 0.9418, 0.0636, 0.7016], ["O", 0.4065, 0.1034, 0.47], ["O", 0.1334, 0.9506, 0.5614], ["O", 0.7844, 0.3974, 0.8337], ["Ti", 0.219, 0.3783, 0.9027], ["O", 0.0685, 0.4385, 0.9265], ["Hf", 0.6067, 0.5712, 0.4692], ["Hf", 0.7606, 0.8514, 0.4403], ["O", 0.0145, 0.5391, 0.5036], ["Ti", 0.9219, 0.6594, 0.5874], ["O", 0.9793, 0.1997, 0.9561], ["Ti", 0.8983, 0.9569, 0.1651], ["O", 0.5957, 0.8654, 0.3526], ["O", 0.2471, 0.4091, 0.7386], ["O", 0.3602, 0.077, 0.7214], ["Ti", 0.3186, 0.5494, 0.4319], ["O", 0.1332, 0.0472, 0.8601], ["O", 0.8829, 0.9958, 0.4988], ["Ti", 0.2233, 0.7964, 0.5893], ["O", 0.3404, 0.8781, 0.4787], ["O", 0.3402, 0.9486, 0.9668], ["O", 0.4898, 0.3568, 0.7689], ["O", 0.5905, 0.8962, 0.0221], ["O", 0.9785, 0.3532, 0.6523], ["O", 0.0841, 0.1685, 0.4617], ["O", 0.231, 0.4029, 0.4575], ["Hf", 0.0101, 0.6115, 0.3336], ["O", 0.908, 0.6687, 0.9497], ["O", 0.7357, 0.0234, 0.1523], ["Ti", 0.0195, 0.7864, 0.9511], ["O", 0.0583, 0.7473, 0.6235], ["O", 0.7222, 0.2133, 0.0483], ["O", 0.8581, 0.6863, 0.435], ["Ti", 0.9859, 0.911, 0.6416], ["O", 0.7198, 0.3338, 0.2585], ["O", 0.2628, 0.8336, 0.7408], ["Ti", 0.7427, 0.489, 0.1817], ["O", 0.0427, 0.8656, 0.1041]]}, "structure_after_r2scan": {"lattice_angstrom": [[11.216, 0.274, 0.053], [0.274, 11.125, 0.212], [0.053, 0.212, 10.955]], "sites_fractional": [["Hf", 0.7845, 0.5668, 0.8993], ["O", 0.0872, 0.7615, 0.3657], ["Ti", 0.648, 0.8167, 0.714], ["O", 0.0648, 0.4346, 0.2876], ["Ti", 0.4369, 0.237, 0.3527], ["O", 0.8542, 0.8557, 0.2837], ["O", 0.8437, 0.8133, 0.6304], ["Ti", 0.2318, 0.3704, 0.2559], ["O", 0.258, 0.6105, 0.2874], ["O", 0.2, 0.9572, 0.2879], ["O", 0.2668, 0.2103, 0.3056], ["Ti", 0.3961, 0.4695, 0.6992], ["O", 0.1813, 0.7337, 0.9482], ["O", 0.8724, 0.9644, 0.9928], ["O", 0.4548, 0.6676, 0.3969], ["Ti", 0.451, 0.8464, 0.0473], ["Ti", 0.4411, 0.2021, 0.8244], ["Ti", 0.8333, 0.276, 0.955], ["Hf", 0.1824, 0.7877, 0.2205], ["Hf", 0.7522, 0.0776, 0.6695], ["O", 0.3103, 0.5159, 0.9165], ["O", 0.4418, 0.7064, 0.9758], ["O", 0.5672, 0.1352, 0.6876], ["O", 0.304, 0.2427, 0.9061], ["O", 0.7673, 0.2449, 0.6006], ["O", 0.4606, 0.484, 0.5392], ["O", 0.6742, 0.557, 0.0417], ["O", 0.8594, 0.5598, 0.7089], ["O", 0.4961, 0.8831, 0.7112], ["Hf", 0.0569, 0.3573, 0.4806], ["O", 0.9989, 0.8662, 0.823], ["Ti", 0.3309, 0.6693, 0.8701], ["Ti", 0.9268, 0.1303, 0.4017], ["Hf", 0.0239, 0.4907, 0.083], ["O", 0.6486, 0.7298, 0.559], ["O", 0.8641, 0.4121, 0.0461], ["O", 0.3779, 0.8213, 0.2037], ["Hf", 0.6883, 0.0326, 0.9709], ["Hf", 0.2282, 0.0488, 0.424], ["O", 0.6525, 0.9669, 0.5647], ["Ti", 0.6822, 0.1727, 0.218], ["O", 0.0737, 0.6499, 0.1527], ["O", 0.7101, 0.9446, 0.8011], ["Ti", 0.8271, 0.3894, 0.6676], ["O", 0.9011, 0.2994, 0.4084], ["O", 0.8737, 0.5626, 0.2104], ["O", 0.7333, 0.4543, 0.5299], ["O", 0.5358, 0.1264, 0.9324], ["Ti", 0.4488, 0.8233, 0.358], ["Ti", 0.9661, 0.0521, 0.8763], ["O", 0.6518, 0.5636, 0.3116], ["O", 0.7495, 0.1429, 0.3762], ["O", 0.6798, 0.6932, 0.8194], ["O", 0.562, 0.2873, 0.4449], ["O", 0.3912, 0.3961, 0.2926], ["Ti", 0.4876, 0.0256, 0.6136], ["O", 0.5219, 0.165, 0.234], ["O", 0.9571, 0.0869, 0.249], ["O", 0.7903, 0.1458, 0.844], ["Ti", 0.7192, 0.3084, 0.4353], ["Ti", 0.271, 0.9697, 0.8177], ["O", 0.4217, 0.6241, 0.7376], ["O", 0.1899, 0.394, 0.0975], ["O", 0.2604, 0.6377, 0.5404], ["O", 0.9387, 0.0559, 0.7067], ["O", 0.4018, 0.1019, 0.47], ["O", 0.1306, 0.9447, 0.5613], ["O", 0.7737, 0.3914, 0.8298], ["Ti", 0.2169, 0.3891, 0.889], ["O", 0.0642, 0.4414, 0.9105], ["Hf", 0.6017, 0.5823, 0.4806], ["Hf", 0.7584, 0.8546, 0.4451], ["O", 0.0116, 0.5374, 0.5006], ["Ti", 0.9276, 0.6551, 0.5954], ["O", 0.9738, 0.1893, 0.9656], ["Ti", 0.901, 0.9588, 0.1697], ["O", 0.5979, 0.8666, 0.3533], ["O", 0.248, 0.4114, 0.7196], ["O", 0.354, 0.0806, 0.7238], ["Ti", 0.324, 0.5416, 0.4192], ["O", 0.1327, 0.0402, 0.8555], ["O", 0.8805, 0.9948, 0.5045], ["Ti", 0.2228, 0.7886, 0.584], ["O", 0.3409, 0.8782, 0.4829], ["O", 0.3463, 0.9441, 0.96], ["O", 0.4893, 0.3536, 0.7746], ["O", 0.5969, 0.8904, 0.0313], ["O", 0.9773, 0.3426, 0.6472], ["O", 0.0825, 0.1666, 0.4603], ["O", 0.2267, 0.4058, 0.4476], ["Hf", 0.992, 0.6197, 0.3292], ["O", 0.9297, 0.6441, 0.9628], ["O", 0.7341, 0.0241, 0.1626], ["Ti", 0.0299, 0.776, 0.9684], ["O", 0.061, 0.7405, 0.6314], ["O", 0.7175, 0.2167, 0.0515], ["O", 0.8523, 0.6868, 0.4423], ["Ti", 0.9852, 0.9036, 0.6472], ["O", 0.7144, 0.3379, 0.2553], ["O", 0.2671, 0.8163, 0.7418], ["Ti", 0.7315, 0.497, 0.1847], ["O", 0.0482, 0.8742, 0.1078]]}, "run_times": ["r²SCAN and HSE06 on the channel's crystal in our DFT code (8 atoms): 8 s on 16 vCPUs (Intel Xeon).", "melt and quench of the insulator on the channel with PET-MAD, 10 runs (279 atoms): 821 to 2,908 s each on 16 vCPUs (AMD EPYC, Intel Xeon).", "r²SCAN relaxation of the stack in our DFT code, 10 runs (375 atoms): 236 to 998 s each on 16 vCPUs (AMD EPYC, Intel Xeon).", "melt, quench and vibrations of the glass with PET-MAD, on its energy's gradient, 6 runs (102 atoms): 4,078 to 4,319 s each on 4 vCPUs (AMD EPYC).", "r²SCAN relaxation of the glass in our DFT code, 6 runs (102 atoms): 180 to 432 s each on 16 vCPUs (AMD EPYC).", "levels of the glass in our DFT code, once with HSE06 and twice with dielectric-dependent PBE0, 6 runs (102 atoms): 377 to 1,117 s each on 16 vCPUs (AMD EPYC, Intel Xeon)."]}